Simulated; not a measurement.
{"formula": "Pd5InTe", "space_group": "P4/mmm", "property": "orbital make-up of the electronic states", "method": {"name": "r²SCAN, with Löwdin's projections of the states", "program": "our DFT code", "known_error": "In our tests on 61 crystals, our DFT code and VASP agreed within 0.05 eV on a centre and 1 point on a share nine times in ten, but another choice of orbitals often changes a share by 10 to 60% of itself, and typically moves a centre by 0.1 eV, or by 0.3 for an early metal's d and 0.7 for a metal's p."}, "notes": ["Our DFT code projects the states on free atoms' orbitals, made orthogonal by Löwdin's method, and our own script averages over energy, so counts and shares are approximate.", "A shell's centre is the mean energy of the middle 80% of its filled states, over all its element's atoms, and its marks are the means around their 10% and 90% points. Its count includes its share of the bonds, so a formally empty shell has one too.", "Energies are from the Fermi level, and states are counted down to −12 eV, or −17 for In 5s, In 5p, Te 5s and Te 5p. A shell may have gaps between its marks, so its centre is a mean and needn't be a level. Weight in a distant band can pull a mark far out, and the centre too.", "Densities of states are of both spins, and are converged to about 5%, except beside narrow peaks and in dips. Those at the Fermi level are averaged over about 0.1 eV, so beside a steep edge they take in its tail.", "The rest of the states lies in shells that aren't named, such as most elements' outer s, or in no orbital, as between the atoms. Most metals' empty p shells aren't projected on, so their neighbours' counts and shares take in part of that weight.", "These states are calculated without spin–orbit coupling, which would split In 5p and Te 5p."], "values": {"filled_shells": {"Pd 4d": {"electrons_per_atom": 9.3, "centre_eV": -3.12, "lower_mark_eV": -5.0, "upper_mark_eV": -1.6}, "In 5s": {"electrons_per_atom": 1.2, "centre_eV": -6.37, "lower_mark_eV": -8.1, "upper_mark_eV": -1.3}, "In 5p": {"electrons_per_atom": 1.9, "centre_eV": -3.99, "lower_mark_eV": -6.0, "upper_mark_eV": -1.4}, "Te 5s": {"electrons_per_atom": 1.7, "centre_eV": -13.11, "lower_mark_eV": -13.6, "upper_mark_eV": -7.1}, "Te 5p": {"electrons_per_atom": 4.1, "centre_eV": -5.05, "lower_mark_eV": -6.7, "upper_mark_eV": -1.1}}, "states_at_the_fermi_level_per_eV_per_atom": 0.4, "mean_states_per_eV_per_atom_in_ranges_from_the_fermi_level": {"−1.5 to 0 eV": 0.52, "−0.3 to 0 eV": 0.28, "0 to 0.3 eV": 0.55, "0 to 1.5 eV": 0.42}, "shares_at_the_fermi_level_percent": {"Pd 4d": 55, "Te 5p": 18, "In 5p": 12, "Te 5s": 3, "In 5s": 1, "the rest": 12}, "states_at_the_fermi_level_per_eV_per_atom_of_its_element": {"Pd 4d": 0.31, "In 5s": 0.03, "In 5p": 0.33, "Te 5s": 0.085, "Te 5p": 0.51}}, "structure": {"cell": {"a": 4.089, "c": 7.346}, "sites": [["Pd", "1a", 0, 0, 0], ["Pd", "4i", 0, 0.5, 0.2646], ["In", "1c", 0.5, 0.5, 0], ["Te", "1b", 0, 0, 0.5]], "relaxed_in": "r²SCAN", "starting_structure": "a calculated one from the Alexandria database"}, "ground_state": {"method": "r²SCAN", "program": "our DFT code", "energy_above_hull_meV_per_atom": 2, "magnetic_order": "none"}, "notes_on_the_results": {"notes": ["Within 1.5 eV of the Fermi level the density of states, per eV and atom and averaged over about 0.1 eV, is highest (1.38) at the lower end of that range. Within 1.5 eV of the Fermi level it is lowest (0.17) at −0.60 eV."]}, "run_times": {"this_property": ["Our DFT code, r²SCAN single point with density of states (7 atoms, 405 k-points, 2,304-point k-mesh for the density of states): 35 s on 4 vCPUs (AMD EPYC)."]}}